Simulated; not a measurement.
{"formula": "Ca(SH)I", "space_group": "P6_3mc", "property": "relaxed structure and formation energy", "method": {"name": "r²SCAN+rVV10", "program": "dft", "known_error": "On layered crystals in our tests, it missed measured formation enthalpies by 0.08 eV per atom and volumes by 1.9% on average. Its competing phases and elements may have used any of our builds. Put on one zero, their energies agreed within 0.13 meV per atom in nine of ten, but about one magnetic run in fifty ended in another state."}, "notes": ["A learned potential took the relaxation's first steps, and DFT finished it. No distortion of lower symmetry was looked for, except any that an order of spins or orbitals brings, so the crystal may be unstable against one.", "The values with spin–orbit coupling rest on a further run, with no atom moved. All the others leave it out.", "The hull is built from a list of measured and predicted phases of these elements, in the same method. Most of those were relaxed by a learned potential and then loosely by DFT, which in a few left the potential's cell as it was.", "The formation energy leaves out zero-point energy, which matters with so much hydrogen.", "Our list of phases has no other structure of this formula, so none was compared.", "The gap in r²SCAN+rVV10 is typically 20 to 30% too narrow, by our tests.", "With spin–orbit coupling a gap in r²SCAN+rVV10 is usually too narrow, so it needn't be nearer the real one than the gap without."], "structure": {"cell": {"a": 4.449, "c": 12.577}, "sites": [["Ca", "2b", "1/3", "2/3", 0], ["H", "2a", 0, 0, 0.1948], ["S", "2a", 0, 0, 0.088], ["I", "2b", "1/3", "2/3", 0.3472]], "relaxed_in": "r²SCAN+rVV10", "before_relaxation": {"source": "a calculated one, made by putting other elements into a structure from the Materials Project or the Crystallography Open Database and relaxing it with the learned potential PET-OMat", "space_group": "P6_3mc", "cell": {"a": 4.491, "c": 13.648}, "sites": [["Ca", "2b", "1/3", "2/3", 0], ["H", "2a", 0, 0, 0.1826], ["S", "2a", 0, 0, 0.0836], ["I", "2b", "1/3", "2/3", 0.3596]]}}, "values": {"formation_energy_eV_per_atom": -1.365, "energy_above_hull_meV_per_atom": 15, "cohesive_energy_eV_per_atom": 3.64, "band_gap_eV": 4.06, "gap_is_direct": false, "least_direct_gap_eV": 4.37, "density_g_per_cm3": 3.08, "volume_Å3_per_atom": 26.95, "magnetic_order": "none", "formation_energy_with_spin_orbit_eV_per_atom": -1.358, "band_gap_with_spin_orbit_eV": 3.79, "least_direct_gap_with_spin_orbit_eV": 4.24, "dimensions_of_bonding": 2, "is_polar": true, "nearest_neighbours_Å": {"H–S": 1.34, "Ca–S": 2.8, "H–I": 3.21}, "neighbours": {"Ca": "3 S at 2.80 Å and 3 I at 3.21 Å [CaS₃I₃ octahedron, angles 82 to 105°]", "H": "1 S at 1.34 Å, facing 3 I at 3.21 Å (S–H···I 127°, beyond van der Waals contact)", "S": "1 H at 1.34 Å and 3 Ca at 2.80 Å", "I": "3 H at 3.21 Å (bonded to other atoms) and 3 Ca at 3.21 Å"}, "lowest_mixture_of_other_formulas": [{"formula": "CaI2", "space_group": "P-3m1", "share_of_atoms": 0.375, "formation_energy_eV_per_atom": -1.849, "structure_is_from": "the Materials Project"}, {"formula": "H2S", "space_group": "Pbcm", "share_of_atoms": 0.375, "formation_energy_eV_per_atom": -0.175, "structure_is_from": "the Materials Project"}, {"formula": "CaS", "space_group": "Fm-3m", "share_of_atoms": 0.25, "formation_energy_eV_per_atom": -2.485, "structure_is_from": "the Materials Project"}], "energy_above_that_mixture_meV_per_atom": 15}, "notes_on_the_results": {"notes": ["Through its 3 S and 3 I, Ca shares edges with 6 Ca.", "The strongest bonds, judged by their lengths, form layers, and the shortest contact between those is H–I at 3.21 Å.", "The formation energy is relative to fcc Ca, H₂ molecules, orthorhombic S₈ and solid I₂.", "No moments survive from a start with parallel spins.", "The band gap is indirect, from Γ to M. The least direct gap lies at M."]}, "run_times": {"relaxation_and_ground_state": ["r²SCAN+rVV10 single point, 2 runs (8 atoms, 50 k-points): 6 s and 10 s (spin-polarised) on 4 vCPUs (Intel Xeon 6975P-C).", "r²SCAN+rVV10 relaxation, 2 runs (8 atoms): 15 s (50 k-points, 7 steps) and 18 s (243 k-points, 4 steps) on 4 vCPUs (Intel Xeon).", "r²SCAN+rVV10 single point with band energies, 3 runs (8 atoms, 50 k-points): from 8 s (bands at 19 k-points) to 22 s (bands at 46 k-points) on 4 vCPUs (Intel Xeon), summing to 39 s.", "r²SCAN+rVV10+SOC single point with band energies, 2 runs (8 atoms, 50 k-points): 13 s (bands at 8 k-points) and 19 s (with a search for the band edges over many further k-points) on 4 vCPUs (Intel Xeon 6975P-C).", "Together these used 8.0 vCPU-minutes."]}}